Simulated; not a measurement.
{"formula": "FeScF6", "space_group": "R-3", "property": "magnetic ordering temperature, exchange couplings and magnons", "method": {"name": "r²SCAN+U (U = 2.5 eV on Fe) fit to collinear orders' energies, with a classical Monte Carlo", "program": "The DFT code and UppASD 6.0.2", "known_error": "On oxides and fluorides with a U it was mostly too low, and came within a quarter of the measured ordering temperature for 7 of 9 in our first test but only 1 of 11 in a second, where it gave 0.1 to 2 times the measured one, and it was far too high for a ferromagnetic iodide."}, "notes": ["The couplings are from the energies of collinear orders, with the relaxed crystal held. 18 runs were made, in cells of up to 32 atoms. The k-meshes have 24 to 49 points.", "The magnons are from linear spin-wave theory without anisotropy.", "The Curie–Weiss temperature is much rougher than an ordering temperature, and can have the wrong sign where couplings compete.", "A coupling's neighbours are the number of such pairs that an atom of its first site has, on average.", "With the same couplings, quantum spins S would have mean-field and Curie–Weiss temperatures (S + 1)/S times as large as these classical ones.", "With a U the couplings and magnons may still be too strong. Classical spins order too low, which can hide that in the temperature.", "The remaining notes are on the crystal's structure and ground state.", "In our tests on five chlorides and bromides, the gap in r²SCAN with a U was up to 1.5 eV too narrow. We have tested no fluoride, whose gap may be several eV too narrow.", "r²SCAN+U can choose the wrong magnetic order, or give one to a crystal that really has none."], "values": {"neel_temperature_K": 5.7, "mean_field_temperature_K": 7.1, "curie_weiss_temperature_K": -9.0, "model_keeps_the_order": true, "magnon_bandwidth_meV": 0.84, "fastest_magnon_speed_km_per_s": 0.58, "mean_spins_with_what_they_induce_μB": {"Fe": 5.0}, "chief_couplings": [{"pair": "Fe–Fe", "distance_Å": 5.32, "neighbours": 6, "spins": "parallel", "J_meV": -0.04}, {"pair": "Fe–Fe", "distance_Å": 5.51, "neighbours": 6, "spins": "opposed", "J_meV": -0.06}, {"pair": "Fe–Fe", "distance_Å": 7.66, "neighbours": 6, "spins": "opposed", "J_meV": -0.28}]}, "structure": {"cell": {"a": 5.321, "c": 13.725}, "sites": [["Fe", "3a", 0, 0, 0], ["Sc", "3b", 0, 0, 0.5], ["F", "18f", 0.0712, 0.3258, 0.0816]], "relaxed_in": "r²SCAN+U (U = 2.5 eV on Fe)", "starting_structure": "a calculated one from the Open Quantum Materials Database"}, "ground_state": {"method": "r²SCAN+U", "program": "dft", "energy_above_hull_meV_per_atom": 8, "magnetic_order": "antiferromagnetic"}, "notes_on_the_results": {"notes": ["They are fitted to E = −Σ J e·e over pairs of unit vectors, so a positive J favours parallel spins. There are 6 couplings, out to 9.3 Å, which take in those of longer bonds. Of the couplings, 3 are too small to tell from none, and taken as none. The fit misses the energies by 0.00 meV per spin, where those energies span 2.1 meV per spin.", "All of one atom's couplings add up to: Fe +1.85 meV. In such a sum each counts as positive where it favours this order. In the model, parallel spins lie 2.1 meV per spin above this order, with the structure held.", "In the model this order is stable against every small turn, so no spiral, canting or other order lies lower."]}, "run_times": {"this_property": ["r²SCAN+U single point, 2 runs (16 atoms, 49 k-points, spin-polarised): 13 s each on 4 vCPUs (AMD EPYC).", "r²SCAN+U single point, 16 runs (spin-polarised): from 6 s (16 atoms, 48 k-points) to 18 s (32 atoms, 24 k-points) on 16 vCPUs (AMD EPYC), summing to 3.2 min.", "UppASD, classical Heisenberg Monte Carlo temperature scan with the model's ground state and spin waves (2 spins and 18 couplings per cell, supercells of some thousands of spins): 26 s on 16 vCPUs (AMD EPYC).", "Together these used 61 vCPU-minutes."]}}